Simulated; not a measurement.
{"formula": "La3Ga5TaO14", "space_group": "P321", "property": "electric field gradients and quadrupole couplings", "method": {"name": "r²SCAN", "program": "dft", "known_error": "In our tests on 74 crystals, 83 quadrupole couplings of various elements lay typically 10% from the measured ones, and within 25% four times in five, though small ones can be far off."}, "notes": ["The gradients are for atoms at rest. Vzz is the tensor's principal value of largest size. A coupling is the size of eQVzz/h, for the isotope's tabulated quadrupole moment Q (Stone, IAEA, INDC(NDS)-0833, 2021). A site's number counts its element's sites in the structure's order.", "Spin–orbit coupling is left out, which can move the gradients at and beside Ta. In our tests it moved some heavy elements' by next to nothing, and Bi's in Bi₂Se₃ by over half."], "caution": "Some of these results are doubtful; see the notes after them.", "structure": {"cell": {"a": 8.243, "c": 5.227}, "sites": [["La", "3e", 0.4267, 0, 0], ["Ga", "2d", "1/3", "2/3", 0.4699], ["Ga", "3f", 0.7581, 0, 0.5], ["Ta", "1a", 0, 0, 0], ["O", "2d", "1/3", "2/3", 0.8168], ["O", "6g", 0.0773, 0.2198, 0.7622], ["O", "6g", 0.1453, 0.6875, 0.3058]], "relaxed_in": "r²SCAN", "starting_structure": "a calculated one from the Materials Project"}, "values": {"sites": {"La": {"Vzz_1e21_V_per_m2": -8.18, "asymmetry": 0.39, "isotope": "139La", "quadrupole_coupling_size_MHz": 40.7, "highest_NQR_line_MHz": 8.6}, "Ga1": {"Vzz_1e21_V_per_m2": -5.45, "asymmetry": 0.0, "Vzz_axis": "along c (towards a neighbouring O)", "isotope": "69Ga", "quadrupole_coupling_size_MHz": 22.5, "highest_NQR_line_MHz": 11.3}, "Ga2": {"Vzz_1e21_V_per_m2": -3.94, "asymmetry": 0.05, "Vzz_axis": "at 30° to its shortest bond (to O)", "isotope": "69Ga", "quadrupole_coupling_size_MHz": 16.3, "highest_NQR_line_MHz": 8.15}, "Ta": {"Vzz_1e21_V_per_m2": -35.5, "asymmetry": 0.0, "isotope": "181Ta", "quadrupole_coupling_size_MHz": 2722, "highest_NQR_line_MHz": 583}, "O1": {"Vzz_1e21_V_per_m2": 6.16, "asymmetry": 0.0, "isotope": "17O", "quadrupole_coupling_size_MHz": 3.81, "highest_NQR_line_MHz": 1.14}, "O2": {"Vzz_1e21_V_per_m2": 5.62, "asymmetry": 0.17, "isotope": "17O", "quadrupole_coupling_size_MHz": 3.48, "highest_NQR_line_MHz": 1.04}, "O3": {"Vzz_1e21_V_per_m2": -4.66, "asymmetry": 0.97, "isotope": "17O", "quadrupole_coupling_size_MHz": 2.88, "highest_NQR_line_MHz": 0.766}}}, "ground_state": {"method": "r²SCAN", "program": "dft", "energy_above_hull_meV_per_atom": 71, "magnetic_order": "none"}, "notes_on_the_results": {"notes": ["By Löwdin's projections, Ga1's p orbital along the axis of Vzz holds 0.46 electrons, and the two across it 0.44 each on average; Ga2's p orbital along the axis of Vzz holds 0.45 electrons, and the two across it 0.43 each on average. These counts move charge from anions to cations, so they compare only between sites with like neighbours, and to about 0.03 electron. In our tests an imbalance of under 0.2 electron followed the gradient poorly.", "At La, Ta, O1, O2 and O3, a coarser mesh of k-points may change the gradient by up to a quarter, or by 0.04 × 10²¹ V/m² where it is small.", "Where the asymmetry is near 1, Vzz's sign and axis say little.", "The remaining notes are on the crystal's structure and ground state.", "The ground state's Fermi level lies about 0.8 eV above a gap of about 4.3 eV, with 1 electron between them for every 23 atoms.", "Spin–orbit coupling takes the ground state's density of states at the Fermi level from 0.15 to 0.10 per eV per atom."]}, "run_times": {"this_property": ["r²SCAN single point with electric field gradients, 2 runs (23 atoms): 22 s (288 k-points) and 44 s (768 k-points) on 16 vCPUs (AMD EPYC).", "r²SCAN single point (23 atoms, 288 k-points): 31 s on 16 vCPUs (AMD EPYC).", "Together these used 26 vCPU-minutes."]}}